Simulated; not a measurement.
{"formula": "La2In3NpTe6", "space_group": "C2/m", "property": "altermagnetism and spin splitting", "method": {"name": "r²SCAN+rVV10", "program": "dft", "known_error": "Its classing of a given order agreed with a second analysis for all 137 antiferromagnets in our tests, so it is as sure as the calculated order and structure."}, "notes": ["These values belong to the calculated collinear order, which may well not be the real one, and another order would have others.", "The values leave out spin–orbit coupling.", "The remaining notes are on the crystal's structure and ground state.", "A partly filled 5f shell has several states in r²SCAN, and a calculation can end in one that is up to 0.1 eV per atom above the lowest, with another gap and another ranking of the magnetic orders.", "The moments on neptunium are the spins alone, without the orbital moment, which opposes the spin and is usually as large or larger. The real moments on neptunium, and their order, may be quite different, or they may vanish.", "The ground state's band edges weren't searched for again with spin–orbit coupling, so its gap with that may be too wide. The ground state's two gaps alone don't show whether spin–orbit coupling has inverted the bands.", "With moments on an open 5f shell, the gap in r²SCAN+rVV10 was typically one to two thirds of HSE06's in our tests, both without spin–orbit coupling, which may narrow them.", "With spin–orbit coupling a gap in r²SCAN+rVV10 is usually too narrow, unless the bands are inverted, so it needn't be nearer the real one than the gap without.", "r²SCAN+rVV10 can choose the wrong magnetic order, or give one to a crystal that really has none."], "values": {"is_altermagnet": false, "largest_spin_moment_within_a_sphere_μB": 3.83}, "structure": {"cell": {"a": 7.884, "b": 13.651, "c": 8.434, "beta": 108.15}, "sites": [["La", "4g", 0, 0.1665, 0], ["In", "2c", 0, 0, 0.5], ["In", "4h", 0, 0.3327, 0.5], ["Np", "2b", 0, 0.5, 0], ["Te", "4i", 0.2493, 0, 0.2306], ["Te", "8j", 0.24, 0.3362, 0.2286]], "relaxed_in": "r²SCAN+rVV10", "starting_structure": "a calculated one from the Alexandria database"}, "ground_state": {"method": "r²SCAN+rVV10", "program": "dft", "energy_above_hull_meV_per_atom": 89, "magnetic_order": "antiferromagnetic"}, "notes_on_the_results": {"notes": ["In the calculated order, spins are parallel out to 7.88 Å, and opposed in all of the Np–Np pairs at 8.43 Å and in all at 9.58 Å. The real crystal's pattern can be another.", "It isn't an altermagnet, since a translation takes one spin's atoms to the other's, which makes the two spins' bands the same at every k-point. None of the orders that were searched is one.", "The remaining notes are on the crystal's structure and ground state.", "The spins lie 7.9 Å or more apart and hardly couple, so they would be paramagnetic at all but the lowest temperatures."]}}